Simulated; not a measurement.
{"formula": "InSbSe", "space_group": "Cm", "property": "point defect", "of": {"defect": "Se vacancy", "site": ["Se", "2a", 0.8943, 0, 0.2162]}, "method": {"name": "HSE06 supercell at one k-point, with the atoms held where r²SCAN+rVV10 left them after a search in PBEsol, and corrected for its size", "program": "VASP 6.6.1, with our DFT code for the band gap and the permittivities, and pydefect 0.10.1 for the correction", "known_error": "Seven anion vacancies' levels were 0.5 eV from measured ones on average."}, "notes": ["Charges from +2 to −4 were calculated, in a supercell of 48 atoms whose images lie 10.6 Å apart. There, at one mean-value k-point, away from Γ, VASP relaxed 22 defect structures with PBEsol, and then, with r²SCAN+rVV10, the best at each charge that the defect held. A relaxation stops, often at its first step in the second functional, once it is predicted to gain under 4 meV more in the first or 8 meV in the second, and that gain is counted. One that runs out of steps may have up to 50 meV left. The size correction (after Kumagai and Oba) uses a static permittivity of 8.2 to 11.4 by axis. Of two sites it is on the one that is lowest at a charge of 0, by 0.16 eV in PBEsol. Its other charges were started only there, and on another site its levels may differ.", "The remaining notes are on the crystal's structure and ground state.", "The gap in r²SCAN+rVV10 is typically 20 to 30% too narrow, by our tests."], "caution": "Some of these results are doubtful; see the notes after them.", "values": {"host_band_gap_eV": 1.51, "stable_charges": [0, -1], "further_charges_may_be_stable": true, "transition_levels": [{"charges": "0/-1", "above_valence_band_eV": 1.51, "below_conduction_band_eV": 0.0}]}, "structure": {"cell": {"a": 15.952, "b": 4.063, "c": 6.801, "beta": 114.14}, "sites": [["In", "2a", 0, 0, 0], ["In", "2a", 0.4903, 0, 0.4518], ["Sb", "2a", 0.1882, 0, 0.2714], ["Sb", "2a", 0.6816, 0, 0.5589], ["Se", "2a", 0.4206, 0, 0.7426], ["Se", "2a", 0.8943, 0, 0.2162]], "relaxed_in": "r²SCAN+rVV10", "starting_structure": "a calculated one from the Alexandria database"}, "ground_state": {"method": "r²SCAN+rVV10", "program": "our DFT code", "energy_above_hull_meV_per_atom": 29, "magnetic_order": "none"}, "notes_on_the_results": {"notes": ["VASP then ran HSE06 on five of the defect's structures and on the perfect cell, with the atoms held. Those are the states that were stable in r²SCAN or might become so, and the hybrid hasn't tested any other charge. The valence-band top is the perfect cell's highest level, moved by r²SCAN's step from its k-point to the true top, and the gap of 1.5 eV is HSE06's by our DFT code. These values leave out spin–orbit coupling, which narrows the ground state's gap by 0.05 eV.", "As the Fermi level rises through the gap, the defect's charge seems to go from 0 to −1. (0/−1) lies 1.51 eV above the valence-band top and 0.00 eV below the conduction-band bottom. No positive state was found to be stable in the gap (though the crossing (+2/0) lies only 0.01 eV inside the valence band).", "Counting from the valence-band top, the study from r²SCAN+rVV10's energies, in the same gap, has (0/−1) at 1.38 eV.", "At a charge of 0, its 3 nearest In (at first 2.65 Å away) move about 0.25 Å inwards. At a charge of −1, with one unpaired electron and 68% of the atoms' spin on two In and two Sb, its 3 nearest In (at first 2.65 Å away) move about 0.35 Å inwards.", "The study in r²SCAN has these doubts, which the hybrid hasn't tested. A separate search, for the crystal's doping limits, found this defect lower, with a formation energy at the valence-band top of 2.59 eV at a charge of −1, though perhaps on another site. So a stable charge or a level may be missing or wrong here.", "The level (0/−1) lies so near the conduction-band bottom that the charge −1 may not be stable."]}, "run_times": {"this_property": ["Our DFT code, r²SCAN single point, 2 runs (6 atoms): 10 s (48 k-points) and 21 s (192 k-points) on 4 vCPUs (AMD EPYC).", "Our DFT code, r²SCAN single point with band energies, 3 runs (6 atoms, 48 k-points): from 8 s (bands at 17 k-points) to 13 s (bands at 91 k-points) on 4 vCPUs (AMD EPYC), summing to 30 s.", "Our DFT code, HSE06 single point with band energies (6 atoms, 80 k-points, bands at 6 k-points): 2.9 min on 16 vCPUs (AMD EPYC).", "Our DFT code, r²SCAN single point with band energies (6 atoms, 135 k-points, bands at 4 k-points): 12 s on 4 vCPUs (AMD EPYC).", "Our DFT code, r²SCAN DFPT Γ-point phonons, permittivity and Born charges with their ground state (6 atoms, 80 k-points, 280-point k-mesh for the density and further k-points of its own for the field's response): 49 s on 16 vCPUs (AMD EPYC).", "pydefect, finite-size charge corrections, 27 runs: 2 to 4 s each on 4 vCPUs (AMD EPYC), summing to 59 s.", "Its runs, timed or not, include those on the perfect crystal, and the semilocal search for the defect's structures."]}}